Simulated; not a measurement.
{"material": "amorphous SiO₂/largely crystalline HfO₂ with an oxide layer of 75% Ta and 25% Ce", "family": "dipole layers between amorphous silica and largely crystalline hafnia", "design": {"dopant": "Ce", "codopant": "Ta", "share": 75}, "added_cations_1e14_per_cm2": {"Ce": 1.81, "Ta": 5.44}, "method": "Learned potentials made this structure. NEP89 quenched the two films, and PET-MAD relaxed them, and then, with every mass set to 25 u, melted the middle of the stack at 5000 K, held it at 3200 K for 4.5 ps, cooled it to 1400 K in 9 ps and then to 100 K, and relaxed it. r²SCAN at 500 eV (PAW, Γ point, dipole correction) then relaxed it for up to 12 steps, towards 0.12 eV/Å. Atoms tagged 0 stayed where the potentials put them, and those tagged 2 moved as one body. The undoped stacks' and crystalline oxides' values were calculated beforehand in the DFT code, with the same PAW files. A threshold shift is the vacuum step of a blank, which is the same stack with a layer of HfO₂, less this stack's.", "check_against_measurements": "This method missed its check: for six elements, differences between mean shifts were 0.32 V off, where 0.25 was allowed and predicting no change gives 0.44. That supports a large change's direction, and not its size. The other quantities are unchecked. No measured shift was compared for Ce.", "limits": "There is no silicon channel, gate metal or fixed charge, and the layer was put at the interface by hand. The potentials have no explicit long-range electrostatics. PET-MAD's energies favour large dipoles more than r²SCAN's do, so it probably exaggerates differences between layers. The slab's free faces can set its gap. The melt's height is fixed by an assumed volume for each oxide, which the added thickness mostly repeats.", "note": "This is one small glass. Its step scatters from glass to glass by 0.6 to 1.2 V, depending on the layer, so only the mean of many is a prediction. A state's shares are as the DFT code divides it among the atoms, and another division would give other shares.", "zero_of_the_shifts": "The blank only adds HfO₂ to HfO₂, which should shift nothing, yet its vacuum step lies 0.26 ± 0.05 V from that of the stack with no layer, for an unknown cause. So the zero of these shifts is unsure by about that much, and those from the blank were mostly more negative than the measured ones.", "threshold_shift_of_all_cells_V": {"mean": -0.377, "standard_error": 0.063, "cells": 125, "mean_from_the_stack_with_no_layer": -0.113}, "r2SCAN": {"vacuum_step_hafnia_less_silica_eV": -1.848, "slab_gap_eV": 1.695, "highest_filled_state_shares": {"O": 0.95, "Si": 0.01, "Hf": 0.02, "Ce": 0.01, "Ta": 0.01}, "lowest_empty_state_shares": {"O": 0.04, "Si": 0.0, "Hf": 0.0, "Ce": 0.96, "Ta": 0.0}, "threshold_shift_V": 0.007, "largest_force_left_eV_per_angstrom": 0.098, "dopants": {"Ce": {"effective_coordination_number": 4.97, "oxygen_bond_angstrom": 2.247, "share_of_its_oxygens_on_Si": 0.27, "share_of_its_oxygens_on_Hf": 0.64}, "Ta": {"effective_coordination_number": 4.87, "oxygen_bond_angstrom": 1.933, "share_of_its_oxygens_on_Si": 0.21, "share_of_its_oxygens_on_Hf": 0.57}}, "Si_O_Si_bridges": 42, "oxygens_on_one_Si": 13, "O_O_bonds": 0}, "structure_from_the_learned_potentials": {"cell_angstrom": [10.5, 10.5, 30.0], "elements": "O Si O Si O O Si Si O Si O Si O O O O Si O O O O Si Si O O O Si O O O O O Si O O O O Si O O O O Si O O Si Si Si O O O Si O O Si O O O O O O Si Si O O O O O Si Si Si Si O Hf O O Hf O O O Hf Hf O O O Hf O Hf O Hf O O Hf O O O O Hf O O O O O Hf Hf O O Hf Hf O O Hf Hf O Hf O O Hf O O O O O O O O Hf O Hf O Hf O O O O O O Hf O O O Hf Hf Hf O Ce Ta Ta O O O O Ta O O O O O O Ta O O Ta O O O O O Ta O Ce", "tags": "001110000111110001010111100110010101011101101011111100110110000000000011112222222112121111212222121111112121222222222121111222211122121211112111111111111111111111111111111", "positions_angstrom": [[10.264, 2.8, 5.545], [2.263, 7.018, 7.089], [3.719, 7.089, 11.149], [7.838, 8.913, 19.057], [5.165, 9.127, 10.473], [3.798, 2.827, 8.334], [10.419, 5.594, 7.584], [8.931, 3.667, 6.053], [3.517, 6.931, 6.086], [4.753, 8.2, 11.702], [4.449, 1.109, 10.196], [4.569, 2.674, 9.762], [7.222, 5.368, 12.718], [6.171, 7.506, 12.102], [2.628, 7.058, 8.67], [5.298, 7.05, 7.91], [6.586, 6.3, 8.502], [7.071, 0.572, 10.41], [7.691, 7.498, 8.567], [8.618, 6.768, 10.861], [1.378, 5.684, 6.906], [1.111, 1.327, 12.067], [3.798, 0.12, 13.406], [8.874, 2.516, 9.948], [0.665, 0.16, 11.057], [4.754, 1.205, 6.393], [3.985, 2.627, 6.73], [4.497, 5.74, 14.054], [10.433, 1.538, 13.148], [5.816, 10.239, 8.363], [1.142, 0.468, 6.175], [5.043, 1.945, 18.118], [9.658, 3.0, 8.615], [2.42, 4.14, 12.982], [2.437, 2.69, 6.181], [1.85, 5.668, 15.496], [10.167, 6.987, 8.361], [7.121, 6.36, 11.416], [6.185, 2.946, 9.718], [2.459, 0.84, 12.83], [7.506, 3.908, 5.267], [1.356, 8.124, 10.615], [5.635, 0.026, 9.917], [3.308, 9.922, 7.485], [1.361, 2.692, 11.176], [5.055, 7.336, 6.323], [0.569, 9.439, 10.037], [9.035, 7.533, 9.453], [6.392, 5.804, 10.052], [4.049, 9.128, 12.81], [9.513, 8.999, 9.881], [2.332, 4.0, 11.372], [1.452, 8.335, 6.581], [1.031, 9.946, 8.581], [2.376, 6.899, 10.267], [3.813, 3.647, 10.79], [5.306, 8.948, 6.099], [1.842, 5.396, 10.661], [6.122, 8.672, 15.208], [5.923, 6.235, 5.457], [10.247, 4.506, 8.767], [1.723, 9.815, 7.16], [6.281, 4.722, 6.028], [6.855, 5.044, 7.518], [4.933, 3.802, 6.1], [8.547, 2.899, 7.436], [9.44, 5.187, 6.363], [0.447, 2.175, 8.03], [0.943, 2.064, 6.46], [4.836, 10.209, 7.057], [9.793, 1.701, 14.641], [7.389, 2.166, 10.536], [5.022, 1.14, 13.122], [4.337, 9.168, 19.455], [0.747, 6.417, 24.669], [0.742, 8.859, 24.731], [9.497, 2.471, 24.308], [2.493, 6.466, 22.711], [4.242, 6.416, 24.668], [2.494, 1.219, 22.727], [2.493, 7.712, 24.3], [1.075, 1.775, 17.229], [8.871, 7.427, 18.63], [9.493, 9.191, 22.918], [8.071, 4.365, 17.389], [5.996, 2.471, 24.308], [4.32, 0.039, 21.069], [6.065, 1.143, 20.57], [0.736, 10.47, 20.904], [0.782, 3.989, 19.511], [5.99, 6.47, 22.71], [3.821, 7.209, 16.54], [0.746, 5.054, 23.193], [2.494, 3.937, 22.911], [7.745, 8.859, 24.733], [0.744, 3.616, 24.727], [2.29, 2.626, 18.864], [9.494, 7.715, 24.301], [4.3, 2.512, 20.567], [2.724, 7.863, 18.954], [0.602, 7.739, 20.448], [3.686, 4.576, 17.009], [0.769, 2.512, 20.954], [9.356, 6.758, 20.576], [4.244, 10.306, 23.209], [9.204, 9.891, 19.246], [9.497, 6.467, 22.714], [8.056, 9.405, 15.441], [7.745, 10.307, 23.211], [5.996, 3.942, 22.914], [7.745, 1.174, 24.686], [2.495, 2.469, 24.309], [0.744, 10.306, 23.21], [9.498, 3.937, 22.909], [7.748, 5.053, 23.19], [0.748, 1.172, 24.685], [4.242, 8.857, 24.729], [9.612, 1.116, 20.463], [4.245, 1.171, 24.684], [4.277, 7.836, 20.978], [4.204, 5.329, 21.071], [5.896, 4.791, 19.136], [7.595, 2.447, 19.831], [5.995, 9.195, 22.921], [7.748, 3.616, 24.724], [5.995, 1.223, 22.727], [5.993, 7.713, 24.3], [6.492, 6.151, 16.02], [0.981, 9.114, 18.881], [7.824, 0.39, 21.229], [4.244, 5.053, 23.192], [2.493, 9.192, 22.918], [7.606, 5.356, 20.974], [9.495, 1.218, 22.728], [0.704, 4.766, 17.538], [7.742, 6.419, 24.664], [7.605, 7.978, 20.519], [2.511, 1.381, 20.622], [2.995, 1.993, 16.367], [0.839, 7.452, 17.445], [4.244, 3.614, 24.725], [4.171, 3.612, 18.808], [2.523, 6.641, 20.649], [5.826, 6.499, 20.566], [8.384, 2.503, 14.549], [9.522, 6.175, 16.861], [6.169, 5.238, 14.338], [4.546, 0.778, 16.522], [7.272, 2.478, 12.106], [0.821, 10.395, 17.388], [2.642, 10.377, 19.23], [9.467, 5.012, 19.465], [5.603, 7.773, 16.723], [7.35, 8.938, 17.409], [0.853, 5.307, 21.1], [2.547, 5.25, 19.131], [7.536, 10.462, 13.7], [5.564, 7.466, 18.739], [0.396, 2.52, 15.53], [2.327, 6.168, 17.236], [6.352, 9.948, 19.46], [8.993, 7.646, 15.463], [6.797, 1.635, 13.78], [5.746, 3.467, 14.578], [3.691, 10.447, 15.005], [9.486, 0.299, 15.415], [10.167, 2.268, 18.715], [4.626, 9.595, 17.402], [7.716, 4.186, 19.157], [6.156, 1.049, 15.684], [3.09, 3.995, 14.916]]}, "structure_after_r2SCAN": {"cell_angstrom": [10.5, 10.5, 30.0], "elements": "O Si O Si O O Si Si O Si O Si O O O O Si O O O O Si Si O O O Si O O O O O Si O O O O Si O O O O Si O O Si Si Si O O O Si O O Si O O O O O O Si Si O O O O O Si Si Si Si O Hf O O Hf O O O Hf Hf O O O Hf O Hf O Hf O O Hf O O O O Hf O O O O O Hf Hf O O Hf Hf O O Hf Hf O Hf O O Hf O O O O O O O O Hf O Hf O Hf O O O O O O Hf O O O Hf Hf Hf O Ce Ta Ta O O O O Ta O O O O O O Ta O O Ta O O O O O Ta O Ce", "tags": "001110000111110001010111100110010101011101101011111100110110000000000011112222222112121111212222121111112121222222222121111222211122121211112111111111111111111111111111111", "positions_angstrom": [[10.264, 2.8, 5.545], [2.263, 7.018, 7.089], [3.735, 7.11, 11.158], [8.439, 9.09, 18.993], [5.157, 9.156, 10.486], [3.798, 2.827, 8.334], [10.419, 5.594, 7.584], [8.931, 3.667, 6.053], [3.517, 6.931, 6.086], [4.799, 8.195, 11.701], [4.475, 1.146, 10.196], [4.614, 2.699, 9.734], [7.354, 5.392, 12.693], [6.22, 7.496, 12.068], [2.628, 7.058, 8.67], [5.298, 7.05, 7.91], [6.586, 6.3, 8.502], [7.078, 0.586, 10.423], [7.691, 7.498, 8.567], [8.662, 6.79, 10.841], [1.378, 5.684, 6.906], [1.378, 1.333, 12.028], [4.098, 0.163, 13.347], [8.921, 2.469, 9.934], [0.799, 0.149, 11.101], [4.754, 1.205, 6.393], [3.985, 2.627, 6.73], [4.673, 5.683, 14.037], [10.816, 1.616, 13.208], [5.816, 10.239, 8.363], [1.142, 0.468, 6.175], [5.477, 2.294, 17.768], [9.658, 3.0, 8.615], [2.475, 4.22, 12.937], [2.437, 2.69, 6.181], [2.14, 6.13, 15.528], [10.167, 6.987, 8.361], [7.18, 6.364, 11.387], [6.232, 2.944, 9.649], [2.795, 0.896, 12.699], [7.506, 3.908, 5.267], [1.369, 8.124, 10.618], [5.642, 0.044, 9.915], [3.308, 9.922, 7.485], [1.544, 2.683, 11.106], [5.055, 7.336, 6.323], [0.601, 9.453, 10.05], [9.052, 7.563, 9.435], [6.425, 5.788, 10.05], [4.194, 9.106, 12.882], [9.539, 9.025, 9.891], [2.433, 4.037, 11.326], [1.452, 8.335, 6.581], [1.031, 9.946, 8.581], [2.398, 6.916, 10.263], [3.933, 3.726, 10.772], [5.306, 8.948, 6.099], [1.879, 5.405, 10.628], [6.733, 8.88, 15.145], [5.923, 6.235, 5.457], [10.247, 4.506, 8.767], [1.723, 9.815, 7.16], [6.281, 4.722, 6.028], [6.855, 5.044, 7.518], [4.933, 3.802, 6.1], [8.547, 2.899, 7.436], [9.44, 5.187, 6.363], [0.447, 2.175, 8.03], [0.943, 2.064, 6.46], [4.836, 10.209, 7.057], [10.149, 2.036, 14.624], [7.422, 2.174, 10.481], [5.442, 1.015, 13.036], [4.96, 9.407, 19.384], [1.371, 6.67, 24.605], [1.366, 9.111, 24.667], [10.121, 2.723, 24.244], [3.117, 6.719, 22.646], [4.867, 6.668, 24.604], [3.118, 1.471, 22.662], [3.117, 7.965, 24.236], [1.448, 2.013, 17.109], [9.404, 7.563, 18.569], [10.117, 9.444, 22.854], [8.707, 4.712, 17.321], [6.62, 2.723, 24.244], [4.94, 0.293, 21.011], [6.694, 1.369, 20.534], [1.345, 10.689, 20.82], [1.374, 4.211, 19.463], [6.615, 6.723, 22.646], [4.354, 7.494, 16.448], [1.37, 5.306, 23.128], [3.118, 4.189, 22.847], [8.369, 9.112, 24.669], [1.368, 3.868, 24.663], [2.829, 2.833, 18.75], [10.118, 7.967, 24.237], [4.925, 2.725, 20.351], [3.331, 8.074, 18.859], [1.204, 7.953, 20.391], [4.081, 4.858, 16.868], [1.382, 2.724, 20.89], [9.957, 6.959, 20.5], [4.868, 10.558, 23.145], [9.815, 10.062, 19.179], [10.121, 6.719, 22.65], [8.599, 9.722, 15.437], [8.369, 10.559, 23.147], [6.62, 4.194, 22.849], [8.37, 1.426, 24.622], [3.119, 2.721, 24.245], [1.368, 10.558, 23.145], [10.122, 4.189, 22.845], [8.372, 5.306, 23.126], [1.372, 1.424, 24.621], [4.866, 9.11, 24.665], [10.231, 1.331, 20.397], [4.87, 1.424, 24.62], [4.878, 8.082, 20.905], [4.807, 5.568, 21.015], [6.452, 5.034, 19.022], [8.084, 2.683, 19.666], [6.619, 9.448, 22.857], [8.372, 3.868, 24.659], [6.619, 1.475, 22.662], [6.618, 7.966, 24.236], [6.823, 6.298, 15.898], [1.576, 9.37, 18.865], [8.456, 0.644, 21.157], [4.868, 5.305, 23.128], [3.117, 9.444, 22.854], [8.164, 5.58, 20.891], [10.119, 1.47, 22.664], [1.266, 4.959, 17.503], [8.366, 6.671, 24.6], [8.2, 8.206, 20.469], [3.141, 1.619, 20.527], [3.314, 2.247, 16.203], [1.353, 7.706, 17.508], [4.868, 3.866, 24.661], [4.712, 3.871, 18.631], [3.127, 6.881, 20.593], [6.415, 6.727, 20.489], [8.725, 2.769, 14.408], [10.21, 6.443, 16.691], [6.369, 5.234, 14.326], [4.941, 0.981, 16.401], [7.404, 2.608, 12.024], [1.444, 10.633, 17.362], [3.268, 10.585, 19.198], [10.054, 5.156, 19.516], [6.176, 7.984, 16.638], [7.913, 9.142, 17.364], [1.496, 5.532, 21.043], [3.143, 5.503, 19.065], [8.154, 10.702, 13.678], [6.148, 7.694, 18.656], [0.78, 2.954, 15.418], [2.927, 6.509, 17.233], [6.955, 10.185, 19.402], [9.611, 8.02, 15.42], [7.148, 1.754, 13.711], [6.07, 3.442, 14.565], [3.995, 10.64, 14.959], [9.921, 0.774, 15.65], [10.684, 2.487, 18.682], [5.17, 9.843, 17.325], [8.283, 4.438, 19.063], [6.581, 1.08, 15.584], [3.052, 4.224, 14.913]]}, "run_times": ["melt and quench of 2 cells with the learned potential PET-MAD, 64 runs (171 atoms): 2,213 to 5,624 s each on 4 vCPUs (AMD EPYC, Intel Xeon).", "r²SCAN relaxation, 128 runs (171 atoms): 453 to 12,162 s each on 16 vCPUs (AMD EPYC, Intel Xeon).", "HSE06 single point, 4 runs (171 atoms): 829 to 1,451 s each on 16 vCPUs (Intel Xeon)."]}